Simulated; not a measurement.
{"formula": "GeSe", "space_group": "Pmmn", "property": "spin–orbit splittings at the band edges", "method": {"name": "r²SCAN with spin–orbit coupling", "program": "dft", "known_error": "In our tests on 11 semiconductors with no atom heavier than tellurium, r²SCAN's split-off energies were typically 5% under the measured ones (in Carrier and Wei, arXiv:cond-mat/0403409), while its gaps are usually too narrow, and its spin splittings have had only one test against measurement (Sakano et al., arXiv:1205.3005)."}, "notes": ["The bands, and so the gap, were made self-consistent with spin–orbit coupling, with no atom moved.", "The crystal has an inversion, which with time reversal keeps every level twofold, so no band's spins are split.", "Coordinates of k are in the reciprocal axes of the conventional cell."], "caution": "The crystal's structure or ground state is in some doubt; see the notes after the results.", "values": {"r²SCAN_gap_without_the_coupling_eV": 0.25, "r²SCAN_gap_with_the_coupling_eV": 0.24, "valence_top_at": "near k = (0, 0.42, 0.5)", "conduction_bottom_at": "near k = (0, 0.44, 0.5)", "valence_spin_splitting_meV": 0, "valence_spin_splitting_coefficient_α_eV_Å": 0, "conduction_spin_splitting_meV": 0, "conduction_spin_splitting_coefficient_α_eV_Å": 0}, "measured": ["Measured on GeSe (Pnma): band gap 1.0 eV (single crystal, optical absorption).", "Measured on GeSe (orthorhombic, Pnma): band gap 1.16 eV.", "Measured on GeSe (orthorhombic, Pnma): band gap 1.14 eV (single crystal)."], "structure": {"origin_choice": 2, "cell": {"a": 3.895, "b": 5.701, "c": 4.275}, "sites": [["Ge", "2a", 0.25, 0.25, 0.1815], ["Se", "2b", 0.25, 0.75, 0.2195]], "relaxed_in": "r²SCAN", "starting_structure": "a calculated one from the Alexandria database"}, "ground_state": {"method": "r²SCAN", "program": "dft", "energy_above_hull_meV_per_atom": 85, "magnetic_order": "none"}, "notes_on_the_results": {"notes": ["Without the coupling, neither edge is a threefold level that lies clear of the other bands, so no split-off energy is given.", "The remaining notes are on the crystal's structure and ground state.", "Another structure of this formula, one from Alexandria in space group R-3m, lies 82 meV per atom below the crystal.", "Another structure of this formula, a measured one (COD 1528768) in space group Pnma, lies 49 meV per atom below the crystal.", "In r²SCAN, a gap as narrow as this crystal's is often half the real one, or less."]}, "run_times": {"this_property": ["r²SCAN+SOC single point with band energies (4 atoms, 160 k-points, with a search for the band edges over many further k-points): 8 s on 16 vCPUs (AMD EPYC)."]}}